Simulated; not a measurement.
{"formula": "CsRbGeTe3", "space_group": "C2/m", "property": "orbital make-up of the electronic states", "method": {"name": "r²SCAN+rVV10, with Löwdin's projections of the states", "program": "our DFT code", "known_error": "In our tests on 61 crystals, our DFT code and VASP agreed within 0.05 eV on a centre and 1 point on a share nine times in ten, but another choice of orbitals often changes a share by 10 to 60% of itself, and typically moves a centre by 0.1 eV, or by 0.3 for an early metal's d and 0.7 for a metal's p."}, "notes": ["Our DFT code projects the states on free atoms' orbitals, made orthogonal by Löwdin's method, and our own script averages over energy, so counts and shares are approximate.", "A shell's centre is the mean energy of the middle 80% of its filled states, over all its element's atoms, and its marks are the means around their 10% and 90% points. Its count includes its share of the bonds, so a formally empty shell has one too.", "Energies are from the valence-band top, and states are counted down to −17 eV. A shell may have gaps between its marks, so its centre is a mean and needn't be a level. Weight in a distant band can pull a mark far out, and the centre too.", "The shares of the highest filled and the lowest empty state are means over any states that are degenerate with them. Those within 0.3 eV can differ, since a flatter band nearby can outweigh that state.", "The rest of the states lies in shells that aren't named, such as most elements' outer s, or in no orbital, as between the atoms. Most metals' empty p shells aren't projected on, so their neighbours' counts and shares take in part of that weight.", "The empty d shell of Cs isn't projected on, so the other atoms' shares take in part of that weight.", "These states are calculated without spin–orbit coupling, which would split Cs 5p, Rb 4p and Te 5p.", "The remaining notes are on the crystal's structure and ground state.", "Without spin–orbit coupling, a narrow gap in r²SCAN+rVV10 of a compound of Sb, Te, Hg or Tl can be too wide as well as too narrow.", "With spin–orbit coupling a gap in r²SCAN+rVV10 is usually too narrow, so it needn't be nearer the real one than the gap without."], "values": {"filled_shells": {"Cs 5p": {"electrons_per_atom": 6.0, "centre_eV": -8.19, "lower_mark_eV": -8.3, "upper_mark_eV": -8.1}, "Rb 4p": {"electrons_per_atom": 6.0, "centre_eV": -10.9, "lower_mark_eV": -11.1, "upper_mark_eV": -10.6}, "Ge 4s": {"electrons_per_atom": 1.4, "centre_eV": -9.05, "lower_mark_eV": -12.3, "upper_mark_eV": -6.4}, "Ge 4p": {"electrons_per_atom": 2.5, "centre_eV": null, "lower_mark_eV": null, "upper_mark_eV": -2.1}, "Te 5s": {"electrons_per_atom": 1.8, "centre_eV": -10.0, "lower_mark_eV": -11.8, "upper_mark_eV": -6.2}, "Te 5p": {"electrons_per_atom": 4.6, "centre_eV": -1.31, "lower_mark_eV": -4.1, "upper_mark_eV": -0.3}}, "shares_within_0.3_eV_of_the_valence_band_top_percent": {"Te 5p": 97, "the rest": 3}, "shares_within_0.3_eV_of_the_conduction_band_bottom_percent": {"Te 5p": 54, "Ge 4s": 23, "Ge 4p": 10, "the rest": 13}, "shares_of_the_highest_filled_state_percent": {"Te 5p": 98, "the rest": 2}, "shares_of_the_lowest_empty_state_percent": {"Te 5p": 48, "Ge 4s": 23, "Ge 4p": 10, "the rest": 19}}, "structure": {"cell": {"a": 14.808, "b": 7.688, "c": 10.831, "beta": 124.04}, "sites": [["Cs", "4i", 0.199, 0, 0.8305], ["Rb", "4i", 0.4087, 0, 0.63], ["Ge", "4i", 0.1215, 0, 0.1909], ["Te", "4g", 0, 0.2525, 0], ["Te", "4i", 0.11, 0, 0.4151], ["Te", "4i", 0.3102, 0, 0.2417]], "relaxed_in": "r²SCAN+rVV10", "starting_structure": "a calculated one from the Open Quantum Materials Database"}, "ground_state": {"method": "r²SCAN+rVV10", "program": "our DFT code", "energy_above_hull_meV_per_atom": 23, "magnetic_order": "none"}, "notes_on_the_results": {"notes": ["Part of Ge 4p lies far down, among the s bands, which pull its lower mark down to −10.4 eV, and can pull its centre too, which comes out at −4.31 eV, so neither is given as a value.", "The highest energy at which Cs 5p holds most of the states is −8.03 eV, and the next band begins 0.70 eV above that. The highest energy at which Rb 4p holds most of the states is −10.63 eV, with no empty range between that and the next filled states.", "The remaining notes are on the crystal's structure and ground state.", "The crystal's relaxation began in space group P-1 with 12 atoms in the primitive cell, and ended within 0.03 Å of the higher symmetry of space group C2/m."]}, "run_times": {"this_property": ["Our DFT code, r²SCAN+rVV10 single point with density of states (12 atoms, 80 k-points, 504-point k-mesh for the density of states): 2.4 min on 16 vCPUs (Intel Xeon)."]}}